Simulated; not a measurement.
{"formula": "Hf2PdAg3", "space_group": "P4mm", "property": "magnetic ground state among collinear orders", "method": {"name": "r²SCAN", "program": "dft", "known_error": "On metals with no moment on V to Ni or in an f shell in our tests, it told rightly whether a magnet has a net moment or is an antiferromagnet in 4 of 7, gave moments to 7 of 18 that have no magnetic order, and made weak magnets' moments several times too large. Its competing phases and elements may have used any of our builds. Put on one zero, their energies agreed within 0.13 meV per atom in nine of ten, but about one magnetic run in fifty ended in another state."}, "notes": ["The moments are spins alone, and a site's is that within a sphere whose radius is about 0.4 of its atom's shortest bond.", "A label such as Hf1 counts that element's sites, in the structure's order.", "The values with spin–orbit coupling rest on a further run, with no atom moved and the spins started along c. All the others leave it out.", "r²SCAN can give a metal moments that are too large, or that the real one lacks, and can choose the wrong order."], "caution": "Some of these results are doubtful; see the notes after them.", "values": {"magnetic_order": "antiferromagnetic", "kind_of_order_is_decided_in_this_method": false, "net_moment_μB_per_formula_unit": 0.0, "site_moments_μB": {"Hf1": [0.18, -0.18]}, "with_spin_orbit": {"sizes_of_spin_moments_μB": {"Hf": {"from": 0.0, "to": 0.17}}}, "without_it_on_the_same_k_points": {"sizes_of_spin_moments_μB": {"Hf": {"from": 0.0, "to": 0.18}}}, "list_of_orders": [{"order": "the ground state's order (spins opposed in all of the Hf1–Hf1 pairs at 8.84 Å)", "energy_meV_per_magnetic_atom": -0.7}, {"order": "parallel spins", "energy_meV_per_magnetic_atom": 0}, {"order": "no moments", "energy_meV_per_magnetic_atom": 27}]}, "structure": {"cell": {"a": 3.496, "c": 8.822}, "sites": [["Hf", "1a", 0, 0, 0], ["Hf", "1b", 0.5, 0.5, 0.4841], ["Pd", "1a", 0, 0, 0.3344], ["Ag", "1a", 0, 0, 0.6636], ["Ag", "1b", 0.5, 0.5, 0.1655], ["Ag", "1b", 0.5, 0.5, 0.824]], "relaxed_in": "r²SCAN", "starting_structure": "a calculated one from the Open Quantum Materials Database"}, "ground_state": {"method": "r²SCAN", "program": "dft", "energy_above_hull_meV_per_atom": 40}, "notes_on_the_results": {"notes": ["By their coarse meshes of k-points, the list's energies can be several meV off.", "The magnetic order is undecided, since the lowest states are too close to rank with confidence. The values are for one of them. Spins are parallel out to 7.82 Å, and opposed in all of the Hf1–Hf1 pairs at 8.82 Å and in all at 9.49 Å. The spins form alternating (001) layers, 8.8 Å apart.", "This is the lowest state found from seven collinear starts. The list's distances and energies, per magnetic atom, are from rougher runs with fewer k-points, on the structure relaxed from parallel spins. With the two compared states relaxed and with the full k-points, this state lies 0.9 meV per magnetic atom below parallel spins. The atoms that count as magnetic here are half of the Hf."]}}